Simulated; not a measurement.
{"formula": "TiO2", "space_group": "P4_2/mnm", "property": "point defect", "of": {"defect": "Zn on Ti's site"}, "method": {"name": "HSE06 supercell at one k-point, with the atoms relaxed from where r²SCAN left them after a search in PBEsol, and corrected for its size, with r²SCAN's changes of energy in a larger supercell of 192 atoms", "program": "VASP 6.6.1, with our DFT code for the band gap and the permittivities, and pydefect 0.10.1 for the correction", "known_error": "This sort of defect wasn't checked systematically, but donors' levels deeper than 0.1 eV were 0.3 eV from measured ones on average, and anion vacancies' 0.5 eV; those tests had no larger supercell and no relaxation in the hybrid. This method failed a later check on impurities of many sorts, though it would have passed without the cases in Ge. It missed 11 of 52 measured levels, and we allowed at most a fifth. With each missed one put at a band edge, it was off by 17% of the gap on average, and a guess of mid-gap by 24%. That leaves out 54 more, which it hadn't settled or hadn't been run for. Of the 33 in hosts other than Ge it missed 2, and was off by 9%, against that guess's 24%."}, "notes": ["Charges from +2 to −2 were calculated, in a supercell of 78 atoms whose images lie 9.7 Å apart. There, at one mean-value k-point, away from Γ, VASP relaxed 25 defect structures with PBEsol, and then, with r²SCAN, the best at each charge that the defect held. A relaxation stops, often at its first step in the second functional, once it is predicted to gain under 4 meV more in the first or 8 meV in the second, and that gain is counted. One that runs out of steps may have up to 50 meV left. The size correction (after Kumagai and Oba) uses a static permittivity of over 200.", "Only the nearest neighbours are listed, so longer bonds may be left out.", "In such a compound of Ti, HSE06's gap may be too wide as well as too narrow, and the levels' depths err with it.", "The remaining notes are on the crystal's structure and ground state.", "A real form can lie above another if it is made at high pressure or temperature. DFT can also misrank two forms, as r²SCAN puts rutile above anatase, and hcp Co above bcc.", "The gap in r²SCAN is typically 20 to 30% too narrow, by our tests."], "caution": "Some of these results are doubtful; see the notes after them.", "structure": {"cell": {"a": 4.597, "c": 2.954}, "sites": [["Ti", "2a", 0, 0, 0], ["O", "4f", 0.3046, 0.3046, 0]], "relaxed_in": "r²SCAN", "starting_structure": "a measured one from the Crystallography Open Database"}, "values": {"host_band_gap_eV": 3.4, "stable_charges": null, "transition_levels": [{"charges": "+1/-2", "above_valence_band_eV": null, "below_conduction_band_eV": null}]}, "ground_state": {"method": "r²SCAN", "program": "our DFT code", "energy_above_hull_meV_per_atom": 14, "magnetic_order": "none"}, "notes_on_the_results": {"notes": ["VASP then relaxed the perfect cell and five of the defect's structures in HSE06, on the same lattice. The perfect cell's atoms moved by up to 0.01 Å, which gained 0.03 eV, and the defect's structures were given the same moves beforehand. The valence-band top is the perfect cell's highest level, moved by r²SCAN's step from its k-point to the true top. The gap of 3.40 eV is HSE06's by our DFT code on r²SCAN's structure, plus the 0.02 eV by which relaxing widened it at the cell's k-point.", "The study in r²SCAN has these doubts. The closed shell at a charge of 0 came out unstable beside a stable open one, from whose structure it wasn't started. So a lower form or spin of it may have been missed, and its energy and levels aren't settled. The hybrid started only from its structures, so a level beside a charge of 0 isn't settled here either.", "With r²SCAN, VASP also relaxed the states that are stable or nearly so in a larger supercell, of 192 atoms whose images lie 13.0 Å apart, and corrected them likewise. That changed their energies by +0.08 eV at +1, +0.01 eV at 0, −0.02 eV at −1 and +0.08 eV at −2. HSE06 wasn't run in that cell, and its energies at those charges are given the same changes.", "As the Fermi level rises through the gap, the defect's charge seems to go from +1 to −2. (+1/−2) isn't settled, and came out 0.60 eV above the valence-band top and 2.80 eV below the conduction-band bottom. It takes more than one electron at once (negative U), and there the charge 0 lies 0.37 eV higher and −1 lies 0.60 eV higher by a hydrogen-like estimate.", "Counting from the valence-band top, the study from r²SCAN's energies, in HSE06's gap of 3.38 eV on r²SCAN's structure, has (+1/−2) at 0.38 eV. Not all of that study's levels are settled.", "At a charge of −2, it has 6 O at 2.06 to 2.09 Å, where Ti had 6 O at 1.94 to 1.99 Å. At a charge of +1, with one unpaired electron and 85% of the atoms' spin on two O, it has 6 O at 1.89 to 2.30 Å, where Ti had 6 O at 1.94 to 1.99 Å, and lies 0.4 Å off the site, and one O atom has moved 1.2 Å off its site, and two O have formed a bond of 1.32 Å.", "At a charge of +2 the run of a structure that isn't among the stable ones in r²SCAN didn't finish soundly, and is left out.", "The defect's own relaxation in HSE06 gained 0.13 eV at +1, 0.07 eV at 0, 0.06 eV at −1 and 0.02 eV at −2.", "The following capture's numbers are only for information, and aren't settled, since one of its two states isn't counted as stable. At a charge of +1 the defect can capture an electron from the conduction-band bottom, which frees 2.43 eV. The atoms then move, by 2.3 amu^½ Å in mass-weighted distance, and give 1.36 eV to phonons, so the emission peaks at 1.07 eV. Of that relaxation, 0.30 eV is the correction for the cell's size, mostly for the ions' polarisation beyond it. The motion and its forces are only those within the cell. By the forces that set off that motion, the phonons' mean energy is 88 meV, and so the Huang–Rhys factor is 16. That makes the band 0.81 eV wide at half its height in the cold, and 0.84 eV at 300 K. The two states' parabolas cross 0.21 eV up, which is the classical barrier to capture without light. Any error in HSE06's gap passes into these energies. This capture is at the level (+1/0), 0.97 eV above the valence-band top and 2.43 eV below the conduction-band bottom. That isn't among the levels above, since the state at a charge of 0 misses being stable by 0.37 eV where it comes nearest. In that state, it has 6 O at 1.93 to 2.23 Å, where Ti had 6 O at 1.94 to 1.99 Å, and lies 0.3 Å off the site, and one O atom has moved 1.0 Å off its site, and two O have formed a bond of 1.46 Å.", "This defect has settled charges or levels only in DD-RSH-CAM, so no other functional confirms them.", "Across a series of dopants on Ti's site in this crystal, r²SCAN, HSE06 and DD-RSH-CAM mostly agree on the trend of the levels that all three give as values. Among 10 dopants, 41 pairs of those levels have the same charges and lie at least 5% of the gap apart in some functional, and all three put 37 of these pairs in the same order. That leaves out any level that one of them doesn't settle, on which they may agree less. On whether a dopant can turn positive, negative, both or neither anywhere in the gap, they agree for 12 of the 13 whose stable charges all three give.", "The remaining notes are on the crystal's structure and ground state.", "The crystal lies 14 meV per atom above another structure of this formula, a measured one (COD 7206075) in space group I4_1/amd."]}, "run_times": {"this_property": ["Our DFT code, r²SCAN single point (6 atoms, 144 k-points): 5 s on 4 vCPUs (AMD EPYC).", "Our DFT code, HSE06 single point with band energies (6 atoms, 200 k-points, bands at 3 k-points): 17 s on 16 vCPUs (AMD EPYC).", "Our DFT code, r²SCAN single point with band energies (6 atoms, 490 k-points, bands at 4 k-points): 9 s on 4 vCPUs (Intel Xeon).", "Our DFT code, r²SCAN DFPT Γ-point phonons, permittivity and Born charges with their ground state (6 atoms, 216 k-points, further k-points of its own for the field's response): 23 s on 4 vCPUs (AMD EPYC).", "Our DFT code, r²SCAN DFPT Γ-point phonons with their ground state (6 atoms, 882 k-points): 14 s on 16 vCPUs (AMD EPYC).", "pydefect, finite-size charge corrections, 36 runs: 1 to 6 s each on 4 vCPUs, summing to 80 s.", "Its runs, timed or not, include those on the perfect crystal, and the semilocal search for the defect's structures."]}}